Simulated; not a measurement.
{"formula": "La3Y2Bi3", "space_group": "P6_3/mcm", "property": "electric field gradients and quadrupole couplings", "method": {"name": "r²SCAN+rVV10", "program": "dft", "known_error": "In our tests on 74 crystals, none a known magnet or with a U, 83 quadrupole couplings lay typically 10% from the measured ones, but small ones can be far off, and in four salts with nearly degenerate d orbitals Fe's Mössbauer splittings were mostly 1.6 to 3 times too large."}, "notes": ["The gradients are for atoms at rest. Vzz is the tensor's principal value of largest size. A coupling is the size of eQVzz/h, for the isotope's tabulated quadrupole moment Q (Stone, IAEA, INDC(NDS)-0833, 2021, and for Bi arXiv:2503.19488). The gradients are calculated with harder PAW data than usual, which can change the gradients at elements other than Bi by about a tenth.", "Spin–orbit coupling is left out, which can move the gradients at and beside Bi. In our tests it moved some heavy elements' by next to nothing, and Bi's in Bi₂Se₃ by over half.", "The remaining notes are on the crystal's structure and ground state.", "r²SCAN+rVV10 can give a metal moments that are too large, or that the real one lacks, and can choose the wrong order."], "caution": "Some of these results are doubtful; see the notes after them.", "structure": {"cell": {"a": 9.464, "c": 6.618}, "sites": [["La", "6g", 0.2493, 0, 0.25], ["Y", "4d", "1/3", "2/3", 0], ["Bi", "6g", 0.6068, 0, 0.25]], "relaxed_in": "r²SCAN+rVV10", "starting_structure": "a calculated one from the Alexandria database"}, "values": {"sites": {"La": {"Vzz_1e21_V_per_m2": -5.84, "asymmetry": 0.39, "isotope": "139La", "quadrupole_coupling_size_MHz": 29.1, "highest_NQR_line_MHz": 6.14}, "Y": {"Vzz_1e21_V_per_m2": 1.43, "asymmetry": 0.08}, "Bi": {"Vzz_1e21_V_per_m2": -17.0, "asymmetry": 0.55, "Vzz_axis": "at right angles to c (towards a neighbouring La)", "isotope": "209Bi", "quadrupole_coupling_size_MHz": 174, "highest_NQR_line_MHz": 28.2}}}, "ground_state": {"method": "r²SCAN+rVV10", "program": "dft", "energy_above_hull_meV_per_atom": 36, "magnetic_order": "antiferromagnetic", "kind_of_order_is_decided_in_this_method": false}, "notes_on_the_results": {"notes": ["By Löwdin's projections, Bi's p orbital along the axis of Vzz holds 1.25 electrons, and the two across it 1.24 each on average. These counts move charge from anions to cations, so they compare only between sites with like neighbours, and to about 0.03 electron. In our tests an imbalance of under 0.2 electron followed the gradient poorly.", "At La and Y, a coarser mesh of k-points may change the gradient by up to a quarter, or by 0.04 × 10²¹ V/m² where it is small.", "The gradients are those of the magnetic state, whose order, uneven filling of the orbitals or slight distortion can give a site a gradient or an asymmetry that the structure's symmetry forbids. Where it makes a site's atoms differ, the largest is given. Vzz runs from −5.84 to −5.21 at La. An NQR line leaves out the hyperfine field of that order, which would split it.", "The remaining notes are on the crystal's structure and ground state.", "The magnetic order is undecided, since the lowest states are too close to rank with confidence."]}, "run_times": {"this_property": ["r²SCAN+rVV10 single point with electric field gradients (32 atoms, 96 k-points, spin-polarised, 800 eV cutoff): 8.9 min on 32 vCPUs (AMD EPYC).", "r²SCAN+rVV10 single point with electric field gradients (32 atoms, 60 k-points, spin-polarised, 800 eV cutoff): 8.4 min on 16 vCPUs (AMD EPYC).", "r²SCAN+rVV10 single point (32 atoms, 144 k-points, spin-polarised): 13 min on 16 vCPUs (AMD EPYC).", "Together these used 10 vCPU-hours."]}}